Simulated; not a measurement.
{"formula": "Cs3Au3Tl", "space_group": "C2/m", "property": "orbital make-up of the electronic states", "method": {"name": "r²SCAN, with Löwdin's projections of the states", "program": "our DFT code", "known_error": "In our tests on 61 crystals, our DFT code and VASP agreed within 0.05 eV on a centre and 1 point on a share nine times in ten, but another choice of orbitals often changes a share by 10 to 60% of itself, and typically moves a centre by 0.1 eV, or by 0.3 for an early metal's d and 0.7 for a metal's p."}, "notes": ["Our DFT code projects the states on free atoms' orbitals, made orthogonal by Löwdin's method, and our own script averages over energy, so counts and shares are approximate.", "A shell's centre is the mean energy of the middle 80% of its filled states, over all its element's atoms, and its marks are the means around their 10% and 90% points. Its count includes its share of the bonds, so a formally empty shell has one too.", "Energies are from the Fermi level, and states are counted down to −12 eV, or −17 for Cs 5p, Tl 6s and Tl 6p. A shell may have gaps between its marks, so its centre is a mean and needn't be a level. Weight in a distant band can pull a mark far out, and the centre too.", "Densities of states are of both spins, and are converged to about 5%, except beside narrow peaks and in dips. Those at the Fermi level are averaged over about 0.1 eV, so beside a steep edge they take in its tail.", "The empty d shell of Cs isn't projected on, though those of Ca, Sr and Ba are. So the other atoms' figures take in part of that weight, and can read up to about a fifth higher than they would beside one of those three.", "These states are calculated without spin–orbit coupling, which would split Au 5d, Cs 5p and Tl 6p."], "caution": "Some of these results are doubtful; see the notes after them.", "values": {"filled_shells": {"Cs 5p": {"electrons_per_atom": 5.9, "centre_eV": -10.35, "lower_mark_eV": -10.7, "upper_mark_eV": -10.0}, "Au 5d": {"electrons_per_atom": 9.9, "centre_eV": -4.04, "lower_mark_eV": -4.8, "upper_mark_eV": -3.3}, "Tl 6s": {"electrons_per_atom": 1.8, "centre_eV": -6.36, "lower_mark_eV": -8.1, "upper_mark_eV": -2.2}, "Tl 6p": {"electrons_per_atom": 1.8, "centre_eV": -2.57, "lower_mark_eV": -7.4, "upper_mark_eV": -0.2}}, "states_at_the_fermi_level_per_eV_per_atom": 0.27, "mean_states_per_eV_per_atom_in_ranges_from_the_fermi_level": {"−1.5 to 0 eV": 0.2, "−0.3 to 0 eV": 0.23, "0 to 0.3 eV": 0.36, "0 to 1.5 eV": 0.54}, "shares_at_the_fermi_level_percent": {"Tl 6p": 48, "Au 5d": 5, "Tl 6s": 2, "the rest": 46}, "states_at_the_fermi_level_per_eV_per_atom_of_its_element": {"Au 5d": 0.03, "Tl 6s": 0.032, "Tl 6p": 0.9}}, "structure": {"cell": {"a": 12.87, "b": 5.13, "c": 17.064, "beta": 111.21}, "sites": [["Cs", "4i", 0.0149, 0, 0.2654], ["Cs", "4i", 0.1783, 0, 0.574], ["Cs", "4i", 0.3571, 0, 0.8659], ["Au", "4i", 0.092, 0, 0.9741], ["Au", "4i", 0.323, 0, 0.2665], ["Au", "4i", 0.4807, 0, 0.5792], ["Tl", "4i", 0.3272, 0, 0.0819]], "relaxed_in": "r²SCAN", "starting_structure": "a calculated one from the Alexandria database"}, "ground_state": {"method": "r²SCAN", "program": "our DFT code", "energy_above_hull_meV_per_atom": 30, "magnetic_order": "none"}, "notes_on_the_results": {"notes": ["Within 1.5 eV of the Fermi level the density of states, per eV and atom and averaged over about 0.1 eV, is highest (0.81) at the upper end of that range. Within 1.5 eV of the Fermi level it is lowest (0.089) at −1.00 eV.", "The rest of the states lies in shells that aren't named, such as most elements' outer s, or in no orbital, as between the atoms. At the Fermi level it is so large that the named shells are a poor description. Most metals' empty p shells aren't projected on, so their neighbours' counts and shares take in part of that weight."]}, "run_times": {"this_property": ["Our DFT code, r²SCAN single point with density of states (14 atoms, 8×8×8 k-mesh, 14×14×14 k-mesh for the density of states): 2.9 min on 16 vCPUs (AMD EPYC)."]}}